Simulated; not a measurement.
{"formula": "Rb2AgBiCl6", "space_group": "I4/m", "property": "band gap", "method": {"name": "HSE06, without phonons or spin–orbit coupling, but for the values that name the coupling", "program": "dft", "known_error": "In our tests on 56 compounds of Tl, Pb or Bi, HSE06 without spin–orbit coupling missed the measured gap by 0.5 eV on average, and was usually too wide."}, "notes": ["HSE06's band edges were sought on its k-mesh, at points where the ground state's bands lie at or near their edges, and where its own levels pointed to a narrower gap. So a place that symmetry doesn't fix is usually taken from those bands, and is only rough.", "The change that spin–orbit coupling makes to the gap is from HSE06 made self-consistent with it.", "In our tests on 16 gaps under 4 eV, HSE06 with the coupling was 0.2 eV narrower than measured on average, and it can be 1 eV narrower in an ionic crystal.", "Coordinates of k are in the reciprocal axes of the conventional cell."], "structure": {"cell": {"a": 7.328, "c": 10.938}, "sites": [["Rb", "4d", 0, 0.5, 0.25], ["Ag", "2a", 0, 0, 0], ["Bi", "2b", 0, 0, 0.5], ["Cl", "4e", 0, 0, 0.252], ["Cl", "8h", 0.1827, 0.3126, 0]], "relaxed_in": "r²SCAN+rVV10", "starting_structure": "a calculated one from the Open Quantum Materials Database"}, "values": {"band_gap_eV": 3.16, "gap_type": "indirect", "valence_top_at": "zone-boundary point k = (0.5, 0.5, 0)", "conduction_bottom_at": "zone-boundary point k = (0.5, 0, 0.5)", "least_direct_gap_eV": 3.96, "least_direct_gap_at": "near k = (0.5, 0.28, 0.44)", "band_gap_with_spin_orbit_eV": 2.51, "least_direct_gap_with_spin_orbit_eV": 2.85}, "ground_state": {"method": "r²SCAN+rVV10", "program": "dft", "energy_above_hull_meV_per_atom": 12, "band_gap_eV": 2.48, "band_gap_with_spin_orbit_eV": 1.89, "magnetic_order": "none"}, "notes_on_the_results": {"notes": ["The remaining notes are on the crystal's structure and ground state.", "The crystal's relaxation began in space group P-1 with 10 atoms in the primitive cell, and ended within 0.03 Å of the higher symmetry of space group I4/m."]}, "run_times": {"this_property": ["HSE06 single point with band energies, 2 runs (10 atoms): 10 s (3×3×3 k-mesh, bands at 3 k-points) and 27 s (36 k-points, bands at 7 k-points) on 16 vCPUs.", "HSE06+SOC single point with band energies (10 atoms, 3×3×3 k-mesh, bands at 3 k-points): 2.6 min on 16 vCPUs (Intel Xeon).", "Together these used 52 vCPU-minutes."]}}